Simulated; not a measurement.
{"material": "amorphous Sb₆₀As₅Se₃₅", "nominal_atomic_percent": {"As": 5.0, "Sb": 60.0, "Se": 35.0}, "how_its_cells_were_made": "A learned potential (a NEP) cooled 6 melts of about 99 atoms (starting temperature 1200 K) at 0.7 to 2.1 K/ps, under 0.3 GPa, and another, PET-MAD, annealed them. VASP, in r²SCAN+rVV10 without spin, then relaxed each glass's atoms and volume at 0 K. The melts were cooled under a load, which was chosen to bring six trial glasses near their measured densities. So fast a quench leaves more disorder than a real glass has, and the composition may really crystallise or unmix.", "remarks": ["Some of these results are doubtful; see the notes after them."], "cell": "Number 2 of 5. One cell's values scatter about the glass's.", "atoms_in_the_cell": {"As": 5, "Sb": 59, "Se": 35}, "structure": {"method": "A learned potential's quench, last relaxed in r²SCAN+rVV10 by our DFT code.", "cubic_cell_side_angstrom": 14.434, "positions_angstrom": {"As": [[11.99, 0.59, 9.14], [4.09, 8.91, 9.23], [9.37, 5.8, 9.6], [0.36, 13.2, 10.8], [9.99, 13.69, 12.13]], "Sb": [[2.16, 10.53, 6.62], [13.7, 1.33, 4.79], [5.99, 6.44, 2.46], [3.53, 4.22, 0.0], [1.71, 6.48, 13.91], [12.13, 14.27, 2.75], [4.36, 5.25, 10.82], [6.88, 8.82, 6.19], [11.15, 10.85, 10.59], [13.24, 4.91, 11.97], [1.91, 11.0, 10.84], [4.82, 8.52, 4.15], [5.8, 1.72, 2.56], [8.9, 1.12, 13.8], [6.31, 2.68, 13.92], [9.68, 7.2, 1.78], [9.48, 14.12, 9.52], [11.06, 1.44, 5.9], [3.34, 5.28, 2.71], [4.62, 0.28, 13.12], [5.73, 6.86, 8.75], [8.0, 8.26, 11.33], [5.35, 11.14, 2.91], [12.21, 0.82, 11.84], [1.46, 9.31, 0.57], [9.01, 10.05, 8.71], [6.69, 14.19, 4.51], [9.37, 3.33, 1.78], [1.87, 0.45, 9.26], [3.56, 2.74, 4.07], [4.0, 6.28, 6.53], [10.81, 10.55, 2.57], [13.03, 12.51, 8.91], [13.78, 7.99, 2.15], [11.29, 4.28, 6.26], [14.32, 9.65, 12.51], [7.45, 4.37, 3.85], [1.88, 5.45, 8.2], [0.9, 12.18, 0.83], [13.87, 5.11, 5.22], [5.34, 3.76, 6.13], [6.88, 12.15, 13.31], [5.24, 10.79, 7.72], [6.87, 6.58, 13.49], [5.54, 9.73, 11.29], [8.88, 12.14, 6.58], [4.93, 10.35, 0.15], [8.05, 13.43, 1.17], [12.79, 10.25, 5.66], [12.41, 8.23, 10.05], [14.25, 7.23, 7.18], [10.88, 3.58, 9.18], [2.36, 13.69, 4.17], [13.63, 3.23, 2.55], [1.73, 0.81, 13.06], [9.0, 6.03, 5.7], [6.06, 0.64, 8.35], [9.06, 10.22, 13.28], [11.65, 8.8, 0.43]], "Se": [[4.52, 14.2, 1.37], [1.7, 2.52, 0.57], [8.16, 10.49, 4.7], [1.01, 3.57, 6.56], [11.37, 8.34, 4.85], [4.29, 7.36, 12.42], [7.87, 1.68, 9.93], [4.1, 13.92, 10.18], [3.07, 12.08, 13.62], [12.67, 1.45, 0.8], [0.96, 6.55, 11.45], [11.36, 4.57, 2.88], [9.31, 5.42, 14.32], [10.59, 7.36, 8.18], [13.24, 4.63, 9.36], [13.37, 10.95, 3.16], [6.78, 4.46, 11.8], [13.41, 11.89, 13.51], [10.91, 3.1, 12.0], [4.39, 13.8, 5.81], [1.55, 2.4, 11.01], [6.98, 11.61, 9.65], [9.84, 1.0, 3.55], [2.75, 11.22, 3.35], [10.52, 12.56, 0.79], [1.08, 8.52, 5.27], [0.83, 12.74, 6.11], [13.88, 5.76, 0.55], [7.51, 1.61, 6.13], [7.9, 9.02, 0.95], [4.48, 2.72, 8.41], [0.69, 9.92, 8.68], [11.25, 12.52, 5.7], [7.95, 4.83, 7.77], [11.35, 6.8, 11.93]]}}, "density": {"method": "The volume that VASP's r²SCAN+rVV10 gave after the learned potential's quench.", "known_error": "It was about 4% under the measured density in 32 chalcogenide glasses and films.", "g_per_cm3": 5.7}, "thermal_conductivity": {"method": "Calculated by the harmonic theory of Allen and Feldman, in r²SCAN+rVV10 without spin, by our plane-wave PAW DFT code. That relaxed the cell's atoms again at its volume, to 0.003 eV/Å, and found its force constants by perturbation theory, at 300 eV and Γ. They were interpolated to 4×4×4 wavevectors, with the long-ranged forces of the Born charges. A mode's diffusivity sums its couplings to the others by the heat flux, and we gave that sum's delta function a Gaussian's standard deviation of 0.33 meV, which is four spacings of the lower half of the modes. The modes have Bose–Einstein statistics, and the structure is frozen at every temperature. Anharmonicity, the long free paths of sound waves, any electrons' heat and a film's interfaces are left out.", "known_error": "It usually reads low, and it failed its check on changes. For about 35 chalcogenide glasses and films at room temperature, it gave a median of about 0.75 of the measured value, and 0.6 to 1.15 for eight in ten. Most bulk selenides read about 0.7, as did Ge₂Sb₂Te₅, the best-measured film, while one laboratory's films and two Te-rich glasses mostly read high. It followed the changes among bulk Ge–Ga–Se glasses, but among like tellurides it did worse than assuming none. Other temperatures are unchecked, and many such glasses soften or crystallise below 600 K.", "at_300_k_w_per_m_k": 0.174, "along_x_y_and_z_at_300_k_w_per_m_k": [0.169, 0.171, 0.183], "by_temperature_w_per_m_k": {"100 K": 0.16, "150 K": 0.168, "200 K": 0.172, "250 K": 0.173, "300 K": 0.174, "400 K": 0.175, "500 K": 0.176, "600 K": 0.176}}, "dielectric_response": {"method": "Perturbation theory in r²SCAN+rVV10 by our DFT code, on one shifted k-point, with the ions' part from the harmonic modes at Γ. One soft mode can dominate that part in a cell.", "known_error": "These weren't checked against measurements, and defect levels in a quenched cell's gap can inflate them. In 99 chalcogenide cells the electronic constant was a median 6% above that of a method in VASP, and the static one 9%. In this cell, the program warned that the k-points may be too few for this response.", "electronic_dielectric_constant": 21.2, "static_dielectric_constant": 42.7, "mean_born_charges_e": {"As": -0.64, "Sb": 1.59, "Se": -2.59}}, "notes_on_the_results": {"remarks": ["1 of the 6 melts showed Bragg peaks at first, and ended amorphous only when cooled again, faster.", "1 of the 6 melts ended with crystallites or stacked layers, and is left out."]}, "run_times": ["r²SCAN+rVV10 relaxation, perturbation theory with a field and Allen–Feldman sums in our DFT code (99 atoms): 1,031 s on 16 vCPUs (AMD EPYC)."]}